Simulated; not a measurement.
{"formula": "Li2SO4·H2O", "space_group": "P2_1", "property": "orbital make-up of the electronic states", "method": {"name": "r²SCAN, with Löwdin's projections of the states", "program": "our DFT code", "known_error": "In our tests on 61 crystals, our DFT code and VASP agreed within 0.05 eV on a centre and 1 point on a share nine times in ten, but another choice of orbitals often changes a share by 10 to 60% of itself, and typically moves a centre by 0.1 eV, or by 0.3 for an early metal's d and 0.7 for a metal's p."}, "notes": ["Our DFT code projects the states on free atoms' orbitals, made orthogonal by Löwdin's method, and our own script averages over energy, so counts and shares are approximate.", "A shell's centre is the mean energy of the middle 80% of its filled states, over all its element's atoms, and its marks are the means around their 10% and 90% points. Its count includes its share of the bonds, so a formally empty shell has one too.", "What a shell has below the lowest energy that is counted, as in the 2s bands of N, O and F, is left out, so its count can be short.", "Energies are from the valence-band top, and states are counted down to −12 eV. A shell may have gaps between its marks, so its centre is a mean and needn't be a level. Weight in a distant band can pull a mark far out, and the centre too.", "The shares of the highest filled and the lowest empty state are means over any states that are degenerate with them. Those within 0.3 eV can differ, since a flatter band nearby can outweigh that state.", "The remaining notes are on the crystal's structure and ground state.", "The gap in r²SCAN is typically 20 to 30% too narrow, by our tests."], "caution": "Some of these results are doubtful; see the notes after them.", "structure": {"cell": {"a": 5.457, "b": 4.822, "c": 8.134, "beta": 107.04}, "sites": [["Li", "2a", 0.0593, 0, 0.3953], ["Li", "2a", 0.1958, 0.51, 0.0067], ["H", "2a", 0.4714, 0.8897, 0.3152], ["H", "2a", 0.4926, 0.633, 0.5489], ["S", "2a", 0.2088, 0.0125, 0.7918], ["O", "2a", 0.0649, 0.1243, 0.6209], ["O", "2a", 0.1025, 0.1336, 0.9241], ["O", "2a", 0.1759, 0.707, 0.7899], ["O", "2a", 0.4136, 0.9631, 0.4088], ["O", "2a", 0.481, 0.0868, 0.8289]], "relaxed_in": "r²SCAN", "starting_structure": "a measured one from the Crystallography Open Database"}, "values": {"filled_shells": {"H 1s": {"electrons_per_atom": 0.4, "centre_eV": -6.57, "lower_mark_eV": -7.3, "upper_mark_eV": -3.6}, "S 3p": {"electrons_per_atom": 1.2, "centre_eV": -5.82, "lower_mark_eV": -6.1, "upper_mark_eV": -4.1}, "O 2p": {"electrons_per_atom": 5.0, "centre_eV": -2.66, "lower_mark_eV": -6.5, "upper_mark_eV": -0.2}}, "shares_within_0.3_eV_of_the_valence_band_top_percent": {"O 2p": 99, "the rest": 1}, "shares_within_0.3_eV_of_the_conduction_band_bottom_percent": {"H 1s": 14, "O 2p": 3, "the rest": 83}, "shares_of_the_highest_filled_state_percent": {"O 2p": 99, "the rest": 1}, "shares_of_the_lowest_empty_state_percent": {"H 1s": 13, "O 2p": 2, "the rest": 85}}, "ground_state": {"method": "r²SCAN", "program": "our DFT code", "energy_above_hull_meV_per_atom": 0, "magnetic_order": "none"}, "notes_on_the_results": {"notes": ["The rest of the states lies in shells that aren't named, such as most elements' outer s, or in no orbital, as between the atoms. At the conduction-band bottom it is so large that the named shells are a poor description. Most metals' empty p shells aren't projected on, so their neighbours' counts and shares take in part of that weight."]}, "run_times": {"this_property": ["Our DFT code, r²SCAN single point with density of states (20 atoms, 100 k-points, 924-point k-mesh for the density of states): 40 s on 16 vCPUs (AMD EPYC)."]}}